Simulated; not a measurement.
{"formula": "Ag3CuS2", "space_group": "I4_1/a", "property": "large polarons", "method": {"name": "r²SCAN, by Fröhlich's model and Feynman's solution of it, from the band masses, the Born charges and the vibrations at Γ", "program": "dft", "known_error": "In our tests on six simple semiconductors and halides, the electrons' coupling lay within 20% of the value that follows from measurements in five (listed by Devreese, arXiv:cond-mat/0004497) and was half of it in CuCl (whose measured phonon we took from memory), and holes, edges of d or f bands and compounds of Pb, Bi or Po weren't tested."}, "notes": ["Masses are in electron masses, at the polar phonons' energy from each band edge, and α is the Fröhlich coupling. The model leaves out short-range forces, which can trap a carrier whatever its α.", "Here k is in the reciprocal vectors of the cell that is given.", "The remaining notes are on the crystal's structure and ground state.", "r²SCAN puts Cu's and Ag's filled d levels too high, so such a compound's gap is typically 0.6 to 1.1 eV too narrow, and can close."], "caution": "Some of these results are doubtful; see the notes after them.", "structure": {"origin_choice": 2, "cell": {"a": 9.183, "c": 10.935}, "sites": [["Ag", "8c", 0, 0, 0], ["Ag", "16f", 0.1421, 0.0044, 0.5757], ["Cu", "8e", 0, 0.25, 0.4723], ["S", "16f", 0.0145, 0.4847, 0.7776]], "relaxed_in": "r²SCAN", "starting_structure": "a calculated one from the Materials Project"}, "values": {"electron_frohlich_coupling": null, "electron_polaron_binding_meV": null, "electron_polaron_mass_m_e": null, "hole_frohlich_coupling": null, "hole_polaron_binding_meV": null, "hole_polaron_mass_m_e": null, "mean_longitudinal_polar_phonon_meV": null}, "ground_state": {"method": "r²SCAN", "program": "dft", "energy_above_hull_meV_per_atom": 13, "magnetic_order": "none"}, "notes_on_the_results": {"notes": ["A polar vibration is so soft that the coupling depends on small errors in the forces. The lowest polar one lies at 21 cm⁻¹, and its kinetic energy is 75% Ag, 14% S and 11% Cu. Adding (2.5 meV)² to the square of each vibration's energy changes the coupling by more than our limit of 8%.", "ε∞ is 8.74 and ε₀ is 16.4, and 1/ε∞ − 1/ε₀, as a mean over directions, is 0.0532. The longitudinal polar modes that screen most lie between 4 and 35 meV. One mean stands for them only roughly. Of all this, only ε∞ counts as a value.", "Electrons, at Γ: the conductivity mass is 0.51, and α uses ⟨√m⟩² = 0.49. Summed over the polar modes, α is 1.36, and with a mean phonon of 12 meV the length √(ħ/2mω) is 25.5 Å. The polaron is bound by 16.4 meV, and its mass is 0.66. None of these numbers for the electrons counts as a value, since they rest on that soft vibration.", "Holes, at Γ: the conductivity mass is 0.92, and α uses ⟨√m⟩² = 0.93. Summed over the polar modes, α is 1.84, and with a mean phonon of 12 meV the length √(ħ/2mω) is 18.5 Å. The polaron is bound by 22.5 meV, and its mass is 1.4. With the band's anisotropy, the coupling is taken to add to the polaron's mass as α = 2.27 would in a round band. By direction and band, the masses run from about 0.51 to 2.7 or more, so one mass stands for them only roughly. None of these numbers for the holes counts as a value, since they rest on that soft vibration, and since in r²SCAN another valley at a point near k = (0.31, 0.25, 0), or a flat stretch of the band, lies within 0.05 eV of their edge, and the model leaves that out.", "The lowest vibration at Γ, at 2 cm⁻¹, is too near zero to tell whether the crystal would distort.", "With so narrow a calculated gap, ε∞ and a light band's mass can be far off, and the polarons' values with them.", "The remaining notes are on the crystal's structure and ground state.", "The crystal's relaxation moved far from the starting structure."]}, "run_times": {"this_property": ["r²SCAN DFPT Γ-point phonons, permittivity and Born charges with their ground state (24 atoms, 4×4×4 k-mesh, further k-points of its own for the field's response): 2.7 min on 16 vCPUs (AMD EPYC).", "r²SCAN DFPT Γ-point phonons with their ground state (24 atoms, 192 k-points): 5.0 min on 16 vCPUs (AMD EPYC).", "r²SCAN single point with band energies (24 atoms, 3×3×3 k-mesh, bands at 49 k-points): 35 s on 16 vCPUs (Intel Xeon).", "r²SCAN single point with band energies, 2 runs (24 atoms, 3×3×3 k-mesh, bands at 37 k-points): 28 to 56 s each on 4 vCPUs.", "Together these used 2.3 vCPU-hours."]}}